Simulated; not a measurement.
{"formula": "CaIr2", "space_group": "P6_3/mmc", "property": "Bader charges", "method": {"name": "r²SCAN, with Bader's analysis of the density", "program": "our DFT code", "known_error": "In our tests on over 100 crystals, our DFT code's and VASP's mean charges of an element differed by 0.01 e in the median, and by about 0.3 e at most, in perchlorates, where our DFT code's match a calculation with all the electrons."}, "notes": ["Sites are numbered by element in the order of the structure's list, and are given only where an element's atoms differ by 0.05 e or more.", "A Bader charge is not an oxidation state: in a salt it's usually smaller, and in an alloy it also counts how the atoms share the space.", "Our own script averages the atoms' charges, and gives any maximum of the density on a bond between two like atoms of a non-metal or metalloid to those atoms.", "Electrons between the atoms, as in an electride, count as an atom's unless the density has a maximum there.", "The values leave out spin–orbit coupling."], "caution": "The crystal's structure or ground state is in some doubt; see the notes after the results.", "values": {"mean_charges_e": {"Ca": 1.37, "Ir": -0.68}, "charges_of_unlike_sites_e": {"Ir1": -0.59, "Ir2": -0.71}, "mean_basin_volumes_Å3": {"Ca": 12.0, "Ir": 20.5}}, "structure": {"cell": {"a": 5.304, "c": 8.713}, "sites": [["Ca", "4f", "1/3", "2/3", 0.0687], ["Ir", "2a", 0, 0, 0], ["Ir", "6h", 0.8298, 0.6596, 0.25]], "relaxed_in": "r²SCAN", "starting_structure": "a calculated one from the Open Quantum Materials Database"}, "ground_state": {"method": "r²SCAN", "program": "our DFT code", "energy_above_hull_meV_per_atom": 0, "magnetic_order": "none"}, "notes_on_the_results": {"notes": ["The remaining notes are on the crystal's structure and ground state.", "Learned potentials relaxed some other structures of this formula and put them higher, and DFT didn't calculate them, so one may still be lower."]}, "run_times": {"this_property": ["Our DFT code, r²SCAN single point with Bader charges (12 atoms, 600 k-points): 32 s on 4 vCPUs (Intel Xeon)."]}}